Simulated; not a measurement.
{"formula": "NbB2", "space_group": "P6/mmm", "property": "relaxed structure and ground state", "method": {"name": "BEEF-vdW", "program": "VASP 6.6.1", "in_general": "The crystal is relaxed with density functional theory in VASP, a plane-wave PAW code, using BEEF-vdW, a nonlocal van der Waals functional that was trained on molecules, solids and surfaces, with spin. DFT starts from a learned potential's guess (PET-MAD or PET-OMat) where that lies near the starting structure, and from the starting structure too where the guess goes far. A few collinear magnetic orders are tried wherever a moment survives, and the relaxation keeps the starting symmetry unless such an order lowers it. All this is at 0 K, for perfectly ordered crystals, without zero-point energy, spin–orbit coupling or a Hubbard U. VASP gives the energies, forces and stresses, and our own optimiser moves the atoms and the cell, with the stress corrected for the finite cutoff."}, "structure": {"cell": {"a": 3.109, "c": 3.329}, "sites": [["Nb", "1a", 0, 0, 0], ["B", "2d", "1/3", "2/3", 0.5]], "relaxed_in": "BEEF-vdW", "starting_structure": "a calculated one from the Materials Project", "before_relaxation": {"space_group": "P6/mmm", "cell": {"a": 3.111, "c": 3.345}, "sites": [["Nb", "1a", 0, 0, 0], ["B", "2d", "1/3", "2/3", 0.5]]}}, "values": {"volume_Å3_per_atom": 9.29, "density_g_per_cm3": 6.83, "formation_energy_eV_per_atom": -0.733, "band_gap_eV": 0.0, "magnetic_order": "none"}, "notes_on_the_results": {"notes": ["Relaxed NbB₂: space group P6/mmm, 3 atoms in the primitive cell, 9.29 Å³ per atom, 6.83 g/cm³", "Neighbours: Nb has 12 B at 2.45 Å and 8 Nb (6 at 3.11 and 2 at 3.33 Å). B has 3 B at 1.79 Å and 6 Nb at 2.45 Å.", "Formation energy: −0.733 eV per atom, from bcc Nb (space group Im-3m) and α-rhombohedral B (space group R-3m).", "Magnetism: no moments. No lower state came from starting with parallel spins.", "Band gap (BEEF-vdW): none, so it is a metal. The density of states at the Fermi level, averaged over about 0.1 eV, is 0.35 per eV per atom."]}, "run_times": {"this_calculation": ["VASP, BEEF-vdW single point, 3 runs (3 atoms, light settings): from 16 s (6×6×6 k-mesh, spin-polarised) to 23 s (10×10×10 k-mesh, spin-polarised) on 16 vCPUs (AMD EPYC), summing to 57 s.", "The learned potential PET-OMat, finite-difference Hessian to precondition DFT's relaxation, 2 runs (3 atoms): 9 s each on 4 vCPUs (Intel Xeon).", "VASP, BEEF-vdW relaxation, 2 runs (3 atoms): 61 s (900 k-points, 5 steps) and 77 s (4,624 k-points, 3 steps) on 16 vCPUs (AMD EPYC).", "VASP, BEEF-vdW single point with band energies (3 atoms, 2,028 k-points, bands at 317 k-points): 42 s on 16 vCPUs (AMD EPYC).", "Together these used 64 vCPU-minutes."]}}